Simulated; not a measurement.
{"formula": "Ba3Ca2Si2N6", "space_group": "C2/c", "property": "relaxed structure and formation energy", "method": {"name": "r²SCAN", "program": "dft", "known_error": "On compounds other than oxides and halides in our tests, it missed measured formation enthalpies by 0.06 eV per atom and volumes by 1.6% on average. Its competing phases and elements may have used one too. Put on one zero, their energies agreed within 0.13 meV per atom in nine of ten, but about one magnetic run in fifty ended in another state."}, "notes": ["A learned potential took the relaxation's first steps, and DFT finished it. No distortion of lower symmetry was looked for, except any that an order of spins or orbitals brings, so the crystal may be unstable against one.", "The hull is built from a list of measured and predicted phases of these elements, in the same method. Most of those were relaxed by a learned potential and then loosely by DFT, which in a few left the potential's cell as it was.", "A label such as Ba1 counts that element's sites, in the structure's order.", "The formation energy is relative to bcc Ba, fcc Ca, diamond Si and N₂ molecules.", "Our list of phases has no other structure of this formula, so none was compared.", "The gap in r²SCAN is typically 20 to 30% too narrow, by our tests."], "structure": {"cell": {"a": 10.06, "b": 6.833, "c": 13.288, "beta": 101.51}, "sites": [["Ba", "4e", 0, 0.0964, 0.25], ["Ba", "8f", 0.0599, 0.2373, 0.9923], ["Ca", "8f", 0.152, 0.4406, 0.7174], ["Si", "8f", 0.221, 0.3511, 0.4205], ["N", "8f", 0.0637, 0.4535, 0.3707], ["N", "8f", 0.1671, 0.1036, 0.6613], ["N", "8f", 0.2126, 0.0908, 0.4461]], "relaxed_in": "r²SCAN", "before_relaxation": {"source": "a calculated one from the Materials Project", "space_group": "C2/c", "cell": {"a": 10.149, "b": 6.884, "c": 13.441, "beta": 101.89}, "sites": [["Ba", "4e", 0, 0.0966, 0.25], ["Ba", "8f", 0.0594, 0.2381, 0.9927], ["Ca", "8f", 0.1514, 0.4388, 0.7185], ["Si", "8f", 0.2208, 0.3514, 0.4205], ["N", "8f", 0.0632, 0.4536, 0.3699], ["N", "8f", 0.1677, 0.1021, 0.6607], ["N", "8f", 0.2127, 0.0906, 0.446]]}}, "values": {"formation_energy_eV_per_atom": -1.227, "energy_above_hull_meV_per_atom": 0, "cohesive_energy_eV_per_atom": 4.95, "band_gap_eV": 1.98, "gap_is_direct": false, "least_direct_gap_eV": 2.14, "density_g_per_cm3": 4.69, "volume_Å3_per_atom": 17.21, "magnetic_order": "none", "dimensions_of_bonding": 3, "is_polar": false, "nearest_neighbours_Å": {"Si–N": 1.74, "Ca–N": 2.36, "Ba–N": 2.62}, "neighbours": {"Ba1": "6 N (2 at 2.62, 2 at 2.92 and 2 at 3.02 Å)", "Ba2": "7 N at 2.67 to 3.32 Å [1 more N at 3.62 Å]", "Ca": "5 N (4 at 2.36 to 2.49 and 1 at 2.79 Å)", "Si": "4 N (2 at 1.74, 1 at 1.81 and 1 at 1.82 Å) and 1 Si at 2.49 Å [SiN₄ tetrahedron, angles 93 to 115°]", "N1": "1 Si at 1.74 Å, 2 Ca at 2.36 and 2.49 Å and 3 Ba (1 at 2.67, 1 at 2.82 and 1 at 2.92 Å)", "N2": "1 Si at 1.74 Å, 2 Ca at 2.43 and 2.45 Å and 3 Ba (1 at 2.62, 1 at 2.89 and 1 at 3.27 Å)", "N3": "2 Si at 1.81 and 1.82 Å (87° apart), 1 Ca at 2.79 Å and 4 Ba at 2.85 to 3.32 Å"}, "shortest_distances_of_other_pairs_Å": {"Ca–Si": 3.01, "Ba–Si": 3.33, "Ca–Ca": 3.34, "Ba–Ca": 3.44, "Ba–Ba": 3.48}, "lowest_mixture_of_other_formulas": [{"formula": "Ca5Si2N6", "space_group": "C2/c", "share_of_atoms": 0.4, "formation_energy_eV_per_atom": -1.348, "structure_is_from": "the Materials Project"}, {"formula": "BaSiN2", "space_group": "Cmce", "share_of_atoms": 0.369, "formation_energy_eV_per_atom": -1.372, "structure_is_from": "the Materials Project"}, {"formula": "Ba12N7", "space_group": "P2/m", "share_of_atoms": 0.206, "formation_energy_eV_per_atom": -0.624, "structure_is_from": "our own calculations"}, {"formula": "BaN2", "space_group": "C2/c", "share_of_atoms": 0.024, "formation_energy_eV_per_atom": -0.68, "structure_is_from": "the Materials Project"}], "energy_above_that_mixture_meV_per_atom": -35}, "notes_on_the_results": {"notes": ["Through its 6 N, Ba1 shares faces with 2 Ba, edges with 2 Ba, 4 Ca and 2 Si, and corners with 4 Ba (Ba–N–Ba 124 to 165°), 2 Ca and 4 Si. Through its 7 N, Ba2 shares faces with 2 Ba, edges with 3 Ba, 2 Ca and 4 Si, and corners with 4 Ba, 7 Ca and 2 Si. Through its 5 N, Ca shares edges with 4 Ba, 1 Ca and 2 Si, and corners with 8 Ba, 2 Ca (Ca–N–Ca 108°) and 2 Si. Through its 4 N, Si shares edges with 5 Ba, 2 Ca and 1 Si, and corners with 4 Ba and 2 Ca.", "The relaxed crystal is itself among the listed phases, one from the Materials Project, and the Materials Project or the COD lists a sample in its space group.", "No moments survive from a start with parallel spins.", "The band gap is indirect, from the zone-boundary point k = (1, 0, 0) to Γ. The least direct gap lies at Γ. Here k is in the reciprocal axes of the conventional cell."]}, "run_times": {"relaxation_and_ground_state": ["r²SCAN single point (26 atoms, 24 k-points, spin-polarised): 5 s on 16 vCPUs (AMD EPYC).", "r²SCAN single point (26 atoms, 100 k-points): 28 s on 4 vCPUs (AMD EPYC 9R14).", "r²SCAN relaxation (26 atoms, 24 k-points, 6 steps): 28 s on 4 vCPUs (Intel Xeon 6975P-C).", "r²SCAN single point with band energies, 2 runs (26 atoms, 24 k-points): 22 s (bands at 18 k-points) and 34 s (bands at 49 k-points) on 4 vCPUs (Intel Xeon).", "Together these used 8.8 vCPU-minutes."]}}